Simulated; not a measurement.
{"formula": "CrCoAs2", "space_group": "P-3m1", "property": "electric field gradients and quadrupole couplings", "method": {"name": "r²SCAN", "program": "dft", "known_error": "In our tests on 74 crystals, none a known magnet or with a U, 83 quadrupole couplings lay typically 10% from the measured ones, but small ones can be far off, and in four salts with nearly degenerate d orbitals Fe's Mössbauer splittings were mostly 1.6 to 3 times too large."}, "notes": ["The gradients are for atoms at rest. Vzz is the tensor's principal value of largest size. A coupling is the size of eQVzz/h, for the isotope's tabulated quadrupole moment Q (Stone, IAEA, INDC(NDS)-0833, 2021).", "The gradients are those of the magnetic state, whose order, uneven filling of the orbitals or slight distortion can give a site a gradient or an asymmetry that the structure's symmetry forbids. Where it makes a site's atoms differ, the largest is given. An NQR line leaves out the hyperfine field of that order, which would split it.", "The remaining notes are on the crystal's structure and ground state.", "r²SCAN puts the magnetic metals Cr, Fe and Co too low in energy beside many of their compounds, so one that has been made can seem unstable, most of all where that element is among its competing phases.", "r²SCAN can give a metal moments that are too large, or that the real one lacks, and can choose the wrong order."], "caution": "Some of these results are doubtful; see the notes after them.", "values": {"sites": {"Cr": {"Vzz_1e21_V_per_m2": -2.59, "asymmetry": 0.0, "isotope": "53Cr", "quadrupole_coupling_size_MHz": 9.4, "highest_NQR_line_MHz": 4.7}, "Co": {"Vzz_1e21_V_per_m2": 1.7, "asymmetry": 0.01, "isotope": "59Co", "quadrupole_coupling_size_MHz": 17.3, "highest_NQR_line_MHz": 3.7}, "As": {"Vzz_1e21_V_per_m2": 4.66, "asymmetry": 0.01, "Vzz_axis": "along c", "isotope": "75As", "quadrupole_coupling_size_MHz": 35.1, "highest_NQR_line_MHz": 17.5}}}, "structure": {"cell": {"a": 3.652, "c": 5.22}, "sites": [["Cr", "1a", 0, 0, 0], ["Co", "1b", 0, 0, 0.5], ["As", "2d", "1/3", "2/3", 0.2765]], "relaxed_in": "r²SCAN", "starting_structure": "a calculated one from the Open Quantum Materials Database"}, "ground_state": {"method": "r²SCAN", "program": "dft", "energy_above_hull_meV_per_atom": 14, "magnetic_order": "ferromagnetic"}, "notes_on_the_results": {"notes": ["By Löwdin's projections, As's p orbital along the axis of Vzz holds 1.21 electrons, and the two across it 1.26 each on average. These counts move charge from anions to cations, so they compare only between sites with like neighbours, and to about 0.03 electron. In our tests an imbalance of under 0.2 electron followed the gradient poorly.", "At Cr and Co, a coarser mesh of k-points may change the gradient by up to a quarter, or by 0.04 × 10²¹ V/m² where it is small.", "The remaining notes are on the crystal's structure and ground state.", "The crystal's relaxation began in space group P2_1/m with 8 atoms in the primitive cell, and ended within 0.03 Å of the higher symmetry of space group P-3m1."]}, "run_times": {"this_property": ["r²SCAN single point with electric field gradients, 2 runs (8 atoms, spin-polarised): 1.8 min (1,440 k-points) and 3.4 min (3,168 k-points) on 16 vCPUs (Intel Xeon).", "r²SCAN single point (8 atoms, 700 k-points, spin-polarised): 60 s on 16 vCPUs (Intel Xeon).", "Together these used 99 vCPU-minutes."]}}